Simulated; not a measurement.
{"material": "amorphous As₁₅Se₈₅", "nominal_atomic_percent": {"As": 15.0, "Se": 85.0}, "how_its_cells_were_made": "A learned potential (a NEP) cooled 6 melts of about 100 atoms (starting temperature 1200 K) at 0.7 K/ps, under 0.3 GPa, and another, PET-MAD, annealed them. VASP, in r²SCAN+rVV10 without spin, then relaxed each glass's atoms and volume at 0 K. The melts were cooled under a load, which was chosen to bring six trial glasses near their measured densities. So fast a quench leaves more disorder than a real glass has, and the composition may really crystallise or unmix.", "cell": "Number 1 of 6. One cell's values scatter about the glass's.", "atoms_in_the_cell": {"As": 16, "Se": 88}, "structure": {"method": "A learned potential's quench, last relaxed in r²SCAN+rVV10 by our DFT code.", "cubic_cell_side_angstrom": 14.683, "positions_angstrom": {"As": [[11.05, 1.62, 5.57], [10.41, 7.83, 8.92], [7.62, 1.67, 6.91], [2.13, 7.38, 7.24], [9.96, 13.16, 4.76], [7.9, 12.54, 1.75], [1.76, 5.47, 1.5], [3.68, 8.85, 3.77], [0.84, 11.41, 14.65], [0.14, 2.47, 2.83], [0.5, 11.76, 3.77], [10.36, 1.34, 12.47], [14.14, 0.77, 7.44], [10.13, 5.84, 0.53], [3.7, 12.37, 1.28], [9.06, 12.46, 13.04]], "Se": [[0.78, 1.15, 10.71], [2.21, 9.19, 5.69], [13.61, 5.88, 9.33], [14.61, 13.48, 2.15], [1.25, 3.25, 0.8], [14.51, 7.58, 3.51], [7.45, 4.19, 12.69], [2.69, 4.21, 12.58], [5.28, 1.11, 6.86], [0.76, 12.06, 7.08], [5.49, 11.15, 0.21], [7.33, 5.75, 10.96], [3.33, 9.62, 9.34], [0.48, 10.13, 1.99], [5.56, 10.13, 4.65], [13.04, 1.32, 1.61], [7.44, 11.42, 11.54], [12.19, 13.37, 14.31], [11.91, 3.16, 0.67], [7.03, 13.99, 0.12], [5.4, 14.15, 10.07], [0.95, 9.24, 13.54], [10.26, 5.94, 7.41], [12.51, 0.26, 12.52], [8.51, 7.4, 14.39], [10.15, 9.31, 7.0], [9.41, 7.08, 4.02], [5.05, 3.1, 2.66], [13.17, 11.08, 4.83], [4.23, 2.6, 13.39], [2.93, 5.99, 14.09], [0.19, 6.34, 11.26], [11.87, 10.69, 2.86], [4.57, 6.6, 4.01], [7.4, 3.6, 8.43], [8.25, 12.42, 7.91], [11.12, 6.97, 2.42], [9.85, 10.86, 4.01], [14.32, 5.91, 5.15], [3.94, 5.81, 9.79], [0.5, 2.84, 6.78], [2.77, 2.02, 9.64], [12.78, 7.88, 8.46], [10.39, 11.53, 7.79], [13.43, 5.81, 13.02], [4.46, 9.0, 14.68], [11.3, 9.14, 12.74], [6.06, 7.0, 2.24], [1.88, 5.55, 5.68], [2.25, 11.4, 10.4], [11.49, 3.76, 4.44], [8.59, 4.39, 1.7], [5.35, 10.71, 8.57], [7.95, 5.5, 7.18], [5.35, 7.0, 11.23], [10.57, 11.05, 11.61], [7.71, 12.96, 5.61], [11.24, 0.4, 9.0], [11.44, 3.24, 11.43], [10.25, 2.93, 2.55], [1.62, 0.14, 14.18], [9.59, 7.59, 12.3], [13.33, 3.44, 12.89], [4.79, 13.43, 3.15], [9.24, 11.08, 0.31], [0.18, 11.53, 9.29], [5.39, 12.6, 11.76], [1.5, 14.27, 7.02], [9.36, 0.49, 10.39], [3.91, 14.34, 14.59], [4.07, 11.96, 4.83], [7.81, 2.98, 4.89], [6.03, 2.46, 11.93], [11.3, 2.47, 7.85], [4.43, 6.78, 7.66], [3.4, 2.59, 4.23], [4.3, 3.17, 6.32], [1.36, 3.67, 8.83], [13.37, 11.53, 13.5], [1.45, 0.42, 3.01], [3.15, 9.42, 12.76], [9.48, 14.21, 2.67], [14.24, 6.49, 1.44], [7.73, 8.44, 3.11], [4.76, 12.83, 8.02], [6.83, 1.64, 3.19], [1.21, 13.98, 12.01], [13.19, 0.53, 5.22]]}}, "density": {"method": "The volume that VASP's r²SCAN+rVV10 gave after the learned potential's quench.", "known_error": "It was about 4% under the measured density in 32 chalcogenide glasses and films.", "g_per_cm3": 4.27}, "thermal_conductivity": {"method": "Calculated by the harmonic theory of Allen and Feldman, in r²SCAN+rVV10 without spin, by our plane-wave PAW DFT code. That relaxed the cell's atoms again at its volume, to 0.003 eV/Å, and found its force constants by perturbation theory, at 300 eV and Γ. They were interpolated to 4×4×4 wavevectors, with the long-ranged forces of the Born charges. A mode's diffusivity sums its couplings to the others by the heat flux, and we gave that sum's delta function a Gaussian's standard deviation of 0.34 meV, which is four spacings of the lower half of the modes. The modes have Bose–Einstein statistics, and the structure is frozen at every temperature. Anharmonicity, the long free paths of sound waves, any electrons' heat and a film's interfaces are left out.", "known_error": "It usually reads low, and it failed its check on changes. For about 35 chalcogenide glasses and films at room temperature, it gave a median of about 0.75 of the measured value, and 0.6 to 1.15 for eight in ten. Most bulk selenides read about 0.7, as did Ge₂Sb₂Te₅, the best-measured film, while one laboratory's films and two Te-rich glasses mostly read high. It followed the changes among bulk Ge–Ga–Se glasses, but among like tellurides it did worse than assuming none. Other temperatures are unchecked, and many such glasses soften or crystallise below 600 K.", "at_300_k_w_per_m_k": 0.133, "along_x_y_and_z_at_300_k_w_per_m_k": [0.126, 0.129, 0.144], "by_temperature_w_per_m_k": {"100 K": 0.122, "150 K": 0.128, "200 K": 0.131, "250 K": 0.132, "300 K": 0.133, "400 K": 0.134, "500 K": 0.134, "600 K": 0.134}}, "dielectric_response": {"method": "Perturbation theory in r²SCAN+rVV10 by our DFT code, on one shifted k-point, with the ions' part from the harmonic modes at Γ. One soft mode can dominate that part in a cell.", "known_error": "These weren't checked against measurements, and defect levels in a quenched cell's gap can inflate them. In 99 chalcogenide cells the electronic constant was a median 6% above that of a method in VASP, and the static one 9%.", "electronic_dielectric_constant": 7.73, "static_dielectric_constant": 10.5, "mean_born_charges_e": {"As": 1.49, "Se": -0.27}}, "run_times": ["r²SCAN+rVV10 relaxation, perturbation theory with a field and Allen–Feldman sums in our DFT code (104 atoms): 2,815 s on 16 vCPUs (AMD EPYC)."]}